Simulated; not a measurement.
{"material": "amorphous SiO₂/largely crystalline HfO₂ with an oxide layer of 75% Mg and 25% Ge", "family": "dipole layers between amorphous silica and largely crystalline hafnia", "design": {"dopant": "Ge", "codopant": "Mg", "share": 75}, "added_cations_1e14_per_cm2": {"Ge": 1.81, "Mg": 5.44}, "method": "Learned potentials made this structure. NEP89 quenched the two films, and PET-MAD relaxed them, and then, with every mass set to 25 u, melted the middle of the stack at 5000 K, held it at 3200 K for 4.5 ps, cooled it to 1400 K in 9 ps and then to 100 K, and relaxed it. r²SCAN at 500 eV (PAW, Γ point, dipole correction) then relaxed it for up to 12 steps, towards 0.12 eV/Å. Atoms tagged 0 stayed where the potentials put them, and those tagged 2 moved as one body. The undoped stacks' and crystalline oxides' values were calculated beforehand in the DFT code, with the same PAW files. A threshold shift is the vacuum step of a blank, which is the same stack with a layer of HfO₂, less this stack's.", "check_against_measurements": "This method missed its check: for six elements, differences between mean shifts were 0.32 V off, where 0.25 was allowed and predicting no change gives 0.44. That supports a large change's direction, and not its size. The other quantities are unchecked. No measured shift was compared for Ge.", "limits": "There is no silicon channel, gate metal or fixed charge, and the layer was put at the interface by hand. The potentials have no explicit long-range electrostatics. PET-MAD's energies favour large dipoles more than r²SCAN's do, so it probably exaggerates differences between layers. The slab's free faces can set its gap. The melt's height is fixed by an assumed volume for each oxide, which the added thickness mostly repeats.", "note": "This is one small glass. Its step scatters from glass to glass by 0.6 to 1.2 V, depending on the layer, so only the mean of many is a prediction. A state's shares are as the DFT code divides it among the atoms, and another division would give other shares.", "zero_of_the_shifts": "The blank only adds HfO₂ to HfO₂, which should shift nothing, yet its vacuum step lies 0.26 ± 0.05 V from that of the stack with no layer, for an unknown cause. So the zero of these shifts is unsure by about that much, and those from the blank were mostly more negative than the measured ones.", "threshold_shift_of_all_cells_V": {"mean": -0.305, "standard_error": 0.086, "cells": 127, "mean_from_the_stack_with_no_layer": -0.042}, "r2SCAN": {"vacuum_step_hafnia_less_silica_eV": -0.082, "slab_gap_eV": 3.57, "highest_filled_state_shares": {"O": 0.96, "Si": 0.0, "Hf": 0.04, "Mg": 0.0, "Ge": 0.0}, "lowest_empty_state_shares": {"O": 0.61, "Si": 0.08, "Hf": 0.13, "Mg": 0.12, "Ge": 0.06}, "threshold_shift_V": -1.862, "largest_force_left_eV_per_angstrom": 0.115, "dopants": {"Ge": {"effective_coordination_number": 3.94, "oxygen_bond_angstrom": 1.767, "share_of_its_oxygens_on_Si": 0.0, "share_of_its_oxygens_on_Hf": 0.88}, "Mg": {"effective_coordination_number": 3.96, "oxygen_bond_angstrom": 1.998, "share_of_its_oxygens_on_Si": 0.55, "share_of_its_oxygens_on_Hf": 0.6}}, "Si_O_Si_bridges": 41, "oxygens_on_one_Si": 14, "O_O_bonds": 0}, "structure_from_the_learned_potentials": {"cell_angstrom": [10.5, 10.5, 28.0], "elements": "O O O O O Si Si O Si Si Si Si O O O O O O Si O O O Si O Si Si O Si Si O O O O O O Si O O O O Si O O O O Si Si Si O O O Si Si Si O O O O O O O Si O O O Si O O Si Si O O Hf Hf O Hf Hf O Hf O O O O O Hf O O O O Hf O O Hf Hf Hf Hf Hf O Hf O O Hf Hf O O O O O O O O Hf O O Hf O Hf O O O O O Hf O O Hf O O O O O Hf O O O O Hf O Hf O O O Hf O Mg O O Mg Mg O Mg O O O Mg Ge O Mg O O O Ge", "tags": "111000101010110100111100010011000101110011101011010100111101110001110000212121122211121111122121111122212111222222222221211111122122211121121222111111111111111111", "positions_angstrom": [[7.33, 0.765, 9.409], [1.051, 8.039, 9.221], [9.084, 9.649, 10.387], [3.056, 2.138, 5.123], [9.836, 2.84, 7.415], [6.588, 8.017, 8.372], [9.092, 8.223, 11.148], [6.633, 6.939, 7.168], [2.645, 8.227, 9.074], [5.746, 5.693, 6.68], [4.891, 4.755, 12.554], [9.728, 3.36, 5.861], [10.228, 8.306, 12.313], [4.04, 0.432, 13.137], [7.892, 8.933, 8.218], [2.945, 1.644, 11.01], [4.562, 0.267, 6.29], [6.863, 2.815, 7.356], [6.385, 7.054, 11.402], [0.73, 2.403, 12.211], [7.756, 2.591, 11.359], [6.34, 7.288, 9.811], [1.737, 2.535, 5.956], [1.404, 1.349, 7.032], [3.181, 6.99, 6.536], [0.37, 6.606, 9.598], [0.522, 5.616, 8.365], [4.098, 9.515, 7.157], [0.204, 9.778, 13.001], [1.158, 9.34, 14.282], [2.936, 9.624, 8.308], [5.341, 8.984, 8.046], [10.031, 4.957, 5.986], [9.554, 0.275, 13.398], [1.696, 6.51, 6.134], [1.32, 1.372, 11.071], [3.353, 8.144, 10.507], [2.376, 7.384, 12.844], [3.284, 7.019, 8.17], [5.412, 4.876, 8.041], [4.235, 1.591, 12.0], [0.623, 1.555, 9.589], [3.918, 5.669, 11.607], [1.871, 3.975, 6.725], [0.218, 5.977, 14.794], [6.883, 3.196, 5.761], [1.29, 3.008, 13.634], [1.702, 10.324, 17.675], [3.531, 8.483, 6.034], [0.058, 3.14, 14.718], [0.426, 2.668, 5.001], [3.575, 7.249, 11.822], [5.512, 3.273, 8.156], [0.095, 1.511, 7.988], [9.356, 7.022, 10.084], [6.385, 5.459, 11.858], [1.1, 5.884, 10.807], [7.661, 7.926, 11.917], [6.562, 4.777, 5.631], [4.696, 3.146, 12.306], [5.64, 0.892, 11.381], [8.469, 10.219, 8.986], [9.449, 0.382, 7.89], [4.343, 6.039, 5.956], [8.344, 2.953, 5.153], [6.716, 1.817, 10.471], [5.67, 2.796, 9.674], [5.142, 7.849, 12.209], [0.892, 5.282, 6.826], [4.426, 1.811, 5.914], [4.299, 2.592, 7.337], [5.72, 2.302, 5.066], [7.393, 1.876, 22.569], [0.22, 6.445, 19.208], [2.14, 0.732, 22.989], [4.728, 6.769, 16.228], [3.892, 1.883, 22.569], [5.291, 2.06, 15.622], [0.233, 4.322, 16.513], [2.137, 5.986, 22.997], [0.39, 3.136, 20.99], [9.14, 8.426, 22.938], [9.338, 5.002, 19.391], [9.327, 5.609, 12.681], [3.599, 4.654, 18.462], [5.645, 0.732, 22.992], [4.499, 4.764, 16.605], [8.999, 7.305, 18.635], [5.683, 4.412, 19.288], [7.741, 5.452, 18.184], [8.842, 5.413, 16.492], [0.388, 5.661, 21.182], [3.888, 7.136, 22.567], [1.1, 7.634, 15.689], [9.141, 9.794, 21.46], [0.85, 6.012, 12.746], [7.546, 8.686, 18.79], [5.712, 9.476, 19.353], [8.575, 5.939, 14.591], [7.411, 9.381, 16.905], [9.138, 5.984, 22.999], [0.389, 1.879, 22.57], [5.641, 9.797, 21.464], [0.76, 6.217, 17.295], [5.64, 5.988, 22.996], [2.538, 9.875, 19.032], [3.809, 6.653, 18.22], [8.466, 1.196, 16.077], [7.392, 0.411, 21.171], [5.639, 3.174, 22.944], [9.141, 3.171, 22.952], [2.139, 9.8, 21.46], [2.137, 8.427, 22.932], [0.389, 8.387, 20.98], [7.391, 7.133, 22.569], [0.389, 0.414, 21.174], [9.14, 4.543, 21.477], [7.399, 3.134, 20.991], [5.636, 8.428, 22.938], [0.534, 0.858, 17.865], [3.891, 8.388, 20.98], [1.904, 5.064, 19.401], [3.459, 2.38, 16.254], [2.932, 7.116, 15.475], [9.739, 3.154, 17.658], [9.086, 1.3, 17.914], [2.413, 2.107, 14.395], [7.395, 8.383, 20.982], [3.889, 5.66, 21.183], [1.885, 4.445, 13.27], [3.893, 0.414, 21.176], [5.64, 4.548, 21.474], [2.142, 3.173, 22.944], [6.912, 1.414, 18.291], [6.476, 6.943, 18.005], [4.619, 8.716, 16.845], [0.388, 7.135, 22.566], [1.154, 8.894, 17.173], [4.091, 8.583, 18.718], [9.139, 0.727, 22.99], [6.93, 3.851, 17.175], [7.392, 5.66, 21.183], [2.137, 4.546, 21.473], [3.892, 3.136, 20.987], [5.656, 9.831, 12.824], [6.665, 7.008, 15.154], [1.15, 10.412, 11.787], [6.57, 0.624, 16.195], [9.058, 1.835, 14.398], [4.975, 5.05, 14.095], [2.648, 0.097, 14.476], [6.62, 9.856, 14.467], [2.746, 0.482, 16.517], [4.26, 2.581, 18.157], [6.075, 3.88, 15.327], [6.014, 2.877, 18.347], [8.909, 10.088, 19.235], [8.004, 4.221, 12.247], [7.731, 4.083, 14.208], [2.136, 3.753, 16.983], [9.075, 7.986, 14.958], [7.491, 8.617, 15.333]]}, "structure_after_r2SCAN": {"cell_angstrom": [10.5, 10.5, 28.0], "elements": "O O O O O Si Si O Si Si Si Si O O O O O O Si O O O Si O Si Si O Si Si O O O O O O Si O O O O Si O O O O Si Si Si O O O Si Si Si O O O O O O O Si O O O Si O O Si Si O O Hf Hf O Hf Hf O Hf O O O O O Hf O O O O Hf O O Hf Hf Hf Hf Hf O Hf O O Hf Hf O O O O O O O O Hf O O Hf O Hf O O O O O Hf O O Hf O O O O O Hf O O O O Hf O Hf O O O Hf O Mg O O Mg Mg O Mg O O O Mg Ge O Mg O O O Ge", "tags": "111000101010110100111100010011000101110011101011010100111101110001110000212121122211121111122121111122212111222222222221211111122122211121121222111111111111111111", "positions_angstrom": [[7.342, 0.79, 9.421], [1.047, 8.055, 9.179], [9.087, 9.665, 10.377], [3.056, 2.138, 5.123], [9.836, 2.84, 7.415], [6.588, 8.017, 8.372], [9.116, 8.246, 11.149], [6.633, 6.939, 7.168], [2.642, 8.233, 9.066], [5.746, 5.693, 6.68], [4.891, 4.821, 12.505], [9.728, 3.36, 5.861], [10.265, 8.38, 12.294], [4.033, 0.49, 13.11], [7.892, 8.933, 8.218], [2.981, 1.703, 10.962], [4.562, 0.267, 6.29], [6.863, 2.815, 7.356], [6.396, 7.095, 11.398], [0.786, 2.491, 12.172], [7.769, 2.659, 11.351], [6.344, 7.308, 9.806], [1.737, 2.535, 5.956], [1.404, 1.349, 7.032], [3.181, 6.99, 6.536], [0.376, 6.627, 9.587], [0.522, 5.616, 8.365], [4.098, 9.515, 7.157], [0.24, 9.877, 12.95], [1.197, 9.479, 14.227], [2.936, 9.624, 8.308], [5.341, 8.984, 8.046], [10.031, 4.957, 5.986], [9.586, 0.378, 13.324], [1.696, 6.51, 6.134], [1.355, 1.445, 11.039], [3.365, 8.19, 10.484], [2.415, 7.461, 12.82], [3.284, 7.019, 8.17], [5.412, 4.876, 8.041], [4.245, 1.655, 11.989], [0.631, 1.613, 9.568], [3.934, 5.725, 11.532], [1.871, 3.975, 6.725], [0.238, 6.131, 14.735], [6.883, 3.196, 5.761], [1.332, 3.112, 13.597], [1.708, 10.516, 17.646], [3.531, 8.483, 6.034], [0.084, 3.289, 14.652], [0.426, 2.668, 5.001], [3.598, 7.296, 11.794], [5.512, 3.273, 8.156], [0.095, 1.511, 7.988], [9.369, 7.048, 10.074], [6.392, 5.498, 11.808], [1.139, 5.941, 10.789], [7.683, 7.95, 11.909], [6.562, 4.777, 5.631], [4.701, 3.209, 12.29], [5.662, 0.955, 11.39], [8.462, 10.226, 8.985], [9.449, 0.382, 7.89], [4.343, 6.039, 5.956], [8.344, 2.953, 5.153], [6.738, 1.858, 10.478], [5.677, 2.809, 9.669], [5.157, 7.904, 12.185], [0.892, 5.282, 6.826], [4.426, 1.811, 5.914], [4.299, 2.592, 7.337], [5.72, 2.302, 5.066], [7.44, 2.192, 22.497], [0.256, 6.709, 19.14], [2.187, 1.049, 22.916], [4.739, 7.022, 16.194], [3.94, 2.199, 22.497], [5.293, 2.252, 15.561], [0.265, 4.507, 16.454], [2.184, 6.302, 22.924], [0.437, 3.452, 20.918], [9.187, 8.742, 22.866], [9.385, 5.262, 19.313], [9.361, 5.718, 12.625], [3.631, 4.897, 18.39], [5.692, 1.048, 22.92], [4.543, 5.015, 16.554], [9.03, 7.552, 18.563], [5.746, 4.695, 19.21], [7.762, 5.702, 18.143], [8.869, 5.612, 16.432], [0.435, 5.978, 21.11], [3.935, 7.452, 22.494], [1.075, 7.81, 15.671], [9.188, 10.11, 21.388], [0.883, 6.1, 12.734], [7.588, 8.933, 18.739], [5.757, 9.748, 19.274], [8.584, 6.103, 14.541], [7.459, 9.605, 16.831], [9.185, 6.3, 22.927], [0.437, 2.195, 22.497], [5.689, 10.113, 21.392], [0.766, 6.402, 17.227], [5.687, 6.304, 22.924], [2.559, 10.093, 18.991], [3.861, 6.9, 18.17], [8.501, 1.397, 16.008], [7.44, 0.727, 21.099], [5.687, 3.491, 22.872], [9.188, 3.487, 22.88], [2.186, 10.116, 21.388], [2.184, 8.744, 22.86], [0.436, 8.704, 20.907], [7.438, 7.449, 22.496], [0.436, 0.73, 21.102], [9.187, 4.859, 21.405], [7.447, 3.45, 20.918], [5.684, 8.745, 22.866], [0.561, 1.074, 17.809], [3.938, 8.704, 20.908], [1.948, 5.352, 19.327], [3.477, 2.55, 16.238], [2.929, 7.349, 15.446], [9.783, 3.364, 17.61], [9.11, 1.522, 17.843], [2.438, 2.209, 14.365], [7.442, 8.699, 20.91], [3.936, 5.977, 21.111], [1.942, 4.542, 13.231], [3.941, 0.73, 21.104], [5.687, 4.865, 21.402], [2.189, 3.49, 22.872], [6.955, 1.665, 18.232], [6.51, 7.203, 17.932], [4.643, 8.972, 16.775], [0.436, 7.451, 22.494], [1.143, 9.088, 17.146], [4.146, 8.838, 18.663], [9.186, 1.044, 22.918], [6.974, 4.086, 17.11], [7.439, 5.976, 21.11], [2.184, 4.863, 21.401], [3.939, 3.452, 20.915], [5.654, 9.903, 12.799], [6.704, 7.218, 15.08], [1.168, 10.477, 11.712], [6.599, 0.835, 16.128], [9.107, 1.954, 14.318], [4.972, 5.198, 14.024], [2.696, 0.203, 14.513], [6.693, 10.04, 14.378], [2.775, 0.655, 16.511], [4.322, 2.82, 18.103], [6.075, 4.085, 15.292], [6.072, 3.136, 18.304], [8.937, 10.35, 19.164], [8.04, 4.319, 12.213], [7.738, 4.263, 14.167], [2.182, 3.964, 16.918], [9.141, 8.159, 14.928], [7.558, 8.819, 15.276]]}, "run_times": ["melt and quench of 2 cells with the learned potential PET-MAD, 64 runs (162 atoms): 1,965 to 5,062 s each on 4 vCPUs (AMD EPYC, Intel Xeon).", "r²SCAN relaxation, 128 runs (162 atoms): 95 to 1,274 s each on 16 vCPUs (AMD EPYC, Intel Xeon).", "HSE06 single point, 3 runs (162 atoms): 422 to 584 s each on 16 vCPUs (AMD EPYC)."]}